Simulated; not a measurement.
{"title": "On α-AlF₃(01-12) at its fivefold site, TiCl₄ hands one Cl to one Al atom that has 2 already, and leaves with one of the surface's halogen atoms", "sort": "barrier of a ligand exchange", "process": "A model of a step in thermal atomic layer etching. Materials and reagents are varied systematically, so this pair needn't be a known or workable etch.", "equation": "F* + TiCl₄ → Cl* + TiFCl₃", "notation": "A star marks what is bound to the surface. Each gas is the one written molecule, though some would condense or form dimers, as those of Al and Ga do strongly.", "surface": "α-AlF₃(01-12) at its fivefold site. The reacting atom is one of the top Al atoms, chosen for its low coordination. Before any exchange it has 5 F as neighbours, of which no F is terminal. Only paths that hand the ligand to that atom were searched. It already carries 2 Cl in place of as many of the surface's F, in the lowest form that a search with the potential and DFT's relaxations found. That state may be metastable, since the learned potential met a form 0.21 eV below its own lowest, in which a ligand was no longer bonded to the reacting atom, and which DFT didn't calculate.", "series": [{"series": "On fluorides and fluorinated surfaces, TiCl₄ hands one Cl to a metal atom that has 2 already, and leaves with one of the surface's halogen atoms", "what_changes": "the surface", "here": "α-AlF₃(01-12) at its fivefold site"}, {"series": "On surfaces of AlF₃, TiCl₄ hands one Cl to a metal atom that has 2 already, and leaves with one of the surface's halogen atoms", "what_changes": "the face or the site", "here": "α-AlF₃(01-12) at its fivefold site"}, {"series": "On α-AlF₃(01-12) at its fivefold site, a reagent hands one Cl to one Al atom that has 2 already, and leaves with one of the surface's halogen atoms", "what_changes": "the reagent", "here": "TiCl₄"}, {"series": "On α-AlF₃(01-12) at its fivefold site, TiCl₄ hands one Cl after another to one Al atom", "what_changes": "the number that the atom has already", "here": 2}], "method": {"slab": "The slab was cut from the crystal, at r²SCAN+rVV10's lattice, as a stoichiometric and nonpolar one whose ending the learned potential PET-MAD chose. Both its sides were relaxed in r²SCAN+rVV10 before its lowest atoms were held. For this record DFT relaxed all but the 56 held atoms of the slab's 192 (Al₄₈Cl₂F₁₄₂), in a periodic cell of 13.87 by 13.87 Å at 88° (1.92 nm²) that is 27.5 Å high.", "dft": "Plane-wave PAW DFT, with a cutoff of 570 eV (around which the plane waves fade out), the Γ point alone, Gaussian smearing of 0.02 eV and a dipole correction. Each gas is one molecule in a box, at the same cutoff. Structures were converged on r²SCAN+rVV10's own forces, to 0.03 eV/Å unless a doubt says otherwise, by our optimiser, in which a learned potential only chooses the next point. Each energy is then a single point with a search for lower electronic states, magnetic ones included. The values in HSE06-D3(BJ), rev-vdW-DF2, RPBE and ωB97M-V are such single points on r²SCAN+rVV10's structures, and not those methods' own minima or saddles. RPBE has no dispersion term, so can put a state that dispersion binds, as it does a large adsorbed molecule, far too high.", "search": "Paths were searched with the potential PET-MAD (PET-MAD-S 1.6, learned from r²SCAN without spin), with D3(BJ) added. From 64 choices of reacting atoms it relaxed 213 poses with the bonds half made, tried to climb from 41 of them to saddles, and drove the bonds from 52 other starts, and found 1 path. The choices were of these sorts: Ti goes to a terminal F that isn't bonded to that Al atom; Ti goes to a bridging F of the same Al atom; Ti goes to a bridging F that isn't bonded to that Al atom. One of the lowest paths was then tried in DFT. A lower path, or another reaction altogether, may exist. Any barrier between the gas and the path's start wasn't searched for in DFT. Where a path's products lie above its saddle, it was ranked mostly by their energy in the potential.", "zero_point_terms": "They are harmonic, from the vibrations of 18 atoms at and around the reacting bonds, with all the others held."}, "known_errors": ["This sort missed our check against the temperatures at which chlorosilanes begin to exchange Cl for F on fluoride powders, which tests only an order. Over 14 cases, the path's highest point over the free reagent in r²SCAN+rVV10 put 16 of 22 like pairs (73%) in the measured order, where the mark was 75% and chance gives 50%. No other reagent or sort of surface was tested. Si(CH₃)₄, which doesn't react, lay above SiCl₄ on 5 of the 5 fluorides that have both values, where the mark was 5 of 6. No single step's measured barrier was found.", "A search with twice the effort and another seed led DFT to a highest saddle or a product over 0.1 eV lower in 8 of 28 repeated cases (by up to 1.19 eV), and to another sort of outcome in 3. On bare oxides alone, it found a lower one in 4 of 7. A finer k-mesh changed 14 cases' energies by 0.003 eV on average (0.4% of their mean size), and by at most 0.01.", "Molecules and crystals passed our check of the changes between like cases, against measured or tabulated enthalpies, which include the vibrations that these energies lack. r²SCAN+rVV10's mean errors, with their shares of the enthalpies' mean size, were 0.17 eV (5%) for 19 sublimations of halides, 0.10 eV (9%) for 13 gaseous dimers and adducts, 0.31 eV (33%) for 9 gas reactions that each exchange two to four F for Cl (half of it from InF₃ alone) and 0.33 eV (35%) for 4 reactions that form gaseous acetylacetonates. In the first two groups its values mostly lie above the enthalpies. On r²SCAN+rVV10's structures the four shares were 4, 8, 50 and 52% in HSE06-D3(BJ); 11, 10, 39 and 46% in rev-vdW-DF2; 43, 42, 41 and 53% in RPBE; 4, 5, 35 and 24% in ωB97M-V.", "Energies are electronic ones, extrapolated to no smearing, with no zero-point, thermal or entropy terms and no spin–orbit coupling. They hold for this slab and coverage, and the slab's size wasn't varied for this case.", "No deeper bound state was searched for in this case."], "doubts": ["Some of these results are doubtful; see the notes after them."], "reacting_bonds": {"site_and_mechanism": "Ti goes to a terminal F that isn't bonded to that Al atom", "bonds_to_form": ["Cl194–Al16", "Ti193–F176"], "bonds_to_break": ["Ti193–Cl194"], "bonds_free_to_break_or_stay": ["F176–Al15"]}, "outcome": "No saddle was found, and the barrier is unknown. A rough scan of the bonds' lengths rose 2.25 eV above both the path's start and the products apart.", "values": [{"quantity": "barrier", "definition": "No saddle was found, in r²SCAN+rVV10. The other methods didn't test that.", "eV": null}, {"quantity": "reaction energy, with further reactions", "definition": "The energy of the products apart less that of the reactants apart. It's negative where the step releases energy. The surface after was relaxed from this path's end, and may not be in its lowest form. It isn't that of the equation as written, since other bonds have changed too (in the surface after the step, Al16–Cl192 parted).", "eV": {"r²SCAN+rVV10": 0.04, "HSE06-D3(BJ)": -0.02, "rev-vdW-DF2": 0.03, "RPBE": -0.06, "ωB97M-V": -0.02}, "agreement": "The slab's 4 methods with dispersion lie on both sides of zero, and span 0.06 eV. RPBE, without dispersion, has the opposite sign to r²SCAN+rVV10.", "zero_point_term_to_add_eV": {"r²SCAN+rVV10": -0.01}}], "notes": ["Once the gas had left, the ligand moved to another atom, from Al16 to Al15."], "states": {"about": "All of these are r²SCAN+rVV10's, unless a key names another method. An atom's number is its place in the cell, and a bonded neighbour is any atom within about 1.3 times the sum of the covalent radii, which at a saddle can be a mere contact. Energies count from the surface before the step, with any arriving gas far away. A slab's gap and edges are those of the whole thin slab at its k-points, surface states and underside included, so they aren't the material's own. Where a molecule has no bound empty level, its LUMO is a state of its box. The dipole is the whole cell's, and is positive where its positive end is on top.", "in_order": [{"state": "the surface before the step", "is": "a minimum", "lengths_Å": {"F176–Al15": 1.66}, "bonded_neighbours_Å": {"Al15": "F176 1.66, F101 1.78, F98 1.84, F97 1.85, F139 1.85, F99 1.89", "Al16": "F101 1.77, F100 1.80, F103 1.80, F102 1.82, Cl191 2.24, Cl192 2.58", "F176": "Al15 1.66"}, "bader_charges_e": {"Al15": 2.66, "Al16": 2.61, "F176": -0.87}, "gap_eV": {"r²SCAN+rVV10": 6.1, "HSE06-D3(BJ)": 7.08}, "band_edges_from_the_vacuum_eV": {"r²SCAN+rVV10": {"highest_filled": -9.32, "lowest_empty": -3.22}, "HSE06-D3(BJ)": {"highest_filled": -10.05, "lowest_empty": -2.97}}, "dipole_e_Å": 0.25}, {"state": "the arriving gas", "is": "a molecule of TiCl₄", "lengths_Å": {"Ti193–Cl194": 2.17}, "bonded_neighbours_Å": {"Ti193": "Cl194 2.17, Cl197 2.17, Cl196 2.17, Cl195 2.17", "Cl194": "Ti193 2.17"}, "bader_charges_e": {"Ti193": 2.03, "Cl194": -0.51}, "homo_lumo_gap_eV": {"r²SCAN+rVV10": 4.07, "HSE06-D3(BJ)": 5.11}}, {"state": "the path's start", "is": "a minimum", "energy_eV": -1.75, "lengths_Å": {"Cl194–Al16": 5.09, "Ti193–F176": 1.98, "Ti193–Cl194": 2.38, "F176–Al15": 1.76}, "bonded_neighbours_Å": {"Al15": "F176 1.76, F101 1.78, F98 1.79, F99 1.80, F139 1.81, F97 1.82", "Al16": "F102 1.74, F100 1.75, F103 1.77, F101 1.78, Cl191 2.19", "F176": "Al15 1.76, Ti193 1.98", "Ti193": "F176 1.98, Cl197 2.15, Cl196 2.15, Cl195 2.36, Cl194 2.38", "Cl194": "Ti193 2.38, Al31 2.46"}, "bader_charges_e": {"Al15": 2.66, "Al16": 2.62, "F176": -0.82, "Ti193": 2.11, "Cl194": -0.64, "sum over the atoms from the gas": 0.03}, "gap_eV": {"r²SCAN+rVV10": 2.64, "HSE06-D3(BJ)": 3.75}, "dipole_e_Å": 0.72, "other_bonds_since_the_reactants": "Al29–Cl195 and Al31–Cl194 formed, and Al16–Cl192 parted"}, {"state": "the path's end", "is": "no minimum, but the point to which the atoms were dragged", "energy_eV": 2.3, "lengths_Å": {"Cl194–Al16": 2.77, "Ti193–F176": 1.84, "Ti193–Cl194": 3.91, "F176–Al15": 1.9}, "other_bonds_since_the_reactants": "Al31–Cl194 formed, and Al16–Cl192 parted"}, {"state": "the surface after the step", "is": "a minimum", "lengths_Å": {"Cl194–Al16": 4.64}, "bonded_neighbours_Å": {"Al15": "F101 1.80, F97 1.84, F98 1.84, F139 1.86, F99 1.90, Cl194 2.14", "Al16": "F102 1.74, F100 1.75, F101 1.77, F103 1.78, Cl191 2.19", "Cl194": "Al15 2.14"}, "bader_charges_e": {"Al15": 2.63, "Al16": 2.62, "Cl194": -0.81}, "gap_eV": {"r²SCAN+rVV10": 5.25, "HSE06-D3(BJ)": 6.17}, "band_edges_from_the_vacuum_eV": {"r²SCAN+rVV10": {"highest_filled": -8.65, "lowest_empty": -3.4}, "HSE06-D3(BJ)": {"highest_filled": -9.31, "lowest_empty": -3.14}}, "dipole_e_Å": 0.03, "other_bonds_since_the_reactants": "Al15–Cl194 formed, and Al16–Cl192 parted"}, {"state": "the leaving gas", "is": "a molecule of TiCl₃F", "lengths_Å": {"Ti193–F176": 1.74}, "bonded_neighbours_Å": {"F176": "Ti193 1.74", "Ti193": "F176 1.74, Cl195 2.18, Cl196 2.18, Cl197 2.18"}, "bader_charges_e": {"F176": -0.59, "Ti193": 2.13}, "homo_lumo_gap_eV": {"r²SCAN+rVV10": 4.17, "HSE06-D3(BJ)": 5.21}}]}, "structures": {"about": "Positions in Å of the reacting groups and the atoms that hold them, with the vacuum along +z. The minima and saddles are r²SCAN+rVV10's. The slab is periodic in its plane, so two bonded atoms may be printed a cell apart.", "the path's start": "Al15 11.16 7.31 14.72; Al16 11.00 3.86 14.57; Al29 11.22 10.78 14.70; Al31 7.65 7.35 14.72; F97 12.93 7.04 15.06; F98 11.50 9.04 14.37; F99 11.43 6.91 12.98; F100 12.71 4.11 14.35; F101 10.88 5.58 15.01; F102 10.48 4.16 12.93; F103 11.25 2.12 14.36; F139 9.40 7.59 14.38; F176 10.91 7.67 16.42; Cl191 9.36 3.50 15.98; Ti193 9.98 8.67 17.85; Cl194 8.21 7.27 17.12; Cl195 11.48 10.34 17.11; Cl196 8.68 10.04 18.89; Cl197 10.95 7.64 19.46", "the surface after the step": "Al15 11.10 7.36 14.89; Al16 10.99 3.87 14.58; Al29 11.21 10.83 14.52; Al31 7.60 7.36 14.54; F97 12.91 7.07 15.09; F98 11.49 9.09 14.38; F99 11.39 6.99 13.05; F100 12.71 4.08 14.35; F101 10.87 5.58 15.01; F102 10.48 4.15 12.94; F103 11.23 2.12 14.35; F139 9.34 7.56 14.34; Cl191 9.34 3.50 15.98; Cl194 10.66 7.87 16.92"}, "notes_on_the_results": {"doubts": ["By the path's start, Al16–Cl192 parted too. The equation doesn't show that, and the energies include it.", "One of the potential's lowest adsorbed complexes reacted as DFT relaxed it, by this step or another, so there may be a way with no barrier.", "The path starts where Al16–Cl192 parted already. No path up to there was converged, so a higher saddle may come first."]}, "run_times": ["search for low forms with the learned potential PET-MAD and D3(BJ), 3 runs (192 atoms): 2,365 to 3,221 s each on 16 vCPUs (AMD EPYC).", "r²SCAN+rVV10 relaxation, with the learned potential PET-MAD choosing the steps, 11 runs (192 to 197 atoms): 56 to 628 s each on 16 vCPUs (AMD EPYC, Intel Xeon).", "r²SCAN+rVV10 single point, with a search for lower electronic states, 13 runs (192 to 197 atoms): 85 to 416 s each on 16 vCPUs (AMD EPYC, AMD EPYC 9755, Intel Xeon).", "search for a molecule's low forms with the learned potential OrbMol-v2, 2 runs (5 atoms): 14 to 16 s each on 8 vCPUs (AMD EPYC).", "search for the step's paths with the learned potential PET-MAD and D3(BJ) (197 atoms): 22,334 s on 16 vCPUs (AMD EPYC).", "r²SCAN+rVV10 relaxation of a molecule in the DFT code, with the learned potential PET-MAD choosing the steps, 3 runs (5 atoms): 20 to 24 s each on 8 vCPUs (AMD EPYC, AMD EPYC 9755).", "r²SCAN+rVV10 single point of a molecule in the DFT code, with a search for lower electronic states, 5 runs (5 atoms): 30 to 44 s each on 8 vCPUs (AMD EPYC).", "r²SCAN+rVV10 search for saddles and their ends in the DFT code, with the learned potential PET-MAD choosing the steps (197 atoms): 2,220 s on 16 vCPUs (AMD EPYC).", "rev-vdW-DF2 single point of a molecule in the DFT code, with a search for lower electronic states, 4 runs (5 atoms): 15 to 27 s each on 8 vCPUs (AMD EPYC).", "RPBE single point of a molecule in the DFT code, with a search for lower electronic states, 4 runs (5 atoms): 8 to 14 s each on 8 vCPUs (AMD EPYC).", "HSE06-D3(BJ) single point of a molecule in the DFT code, with a search for lower electronic states, 2 runs (5 atoms): 21 to 23 s each on 8 vCPUs (AMD EPYC).", "ωB97M-V single point of a molecule in the DFT code, with a search for lower electronic states, 2 runs (5 atoms): 53 to 58 s each on 8 vCPUs (AMD EPYC).", "rev-vdW-DF2 single point, with a search for lower electronic states, 4 runs (192 atoms): 57 to 179 s each on 16 vCPUs (AMD EPYC, Intel Xeon).", "RPBE single point, with a search for lower electronic states, 4 runs (192 atoms): 40 to 184 s each on 16 vCPUs (AMD EPYC, Intel Xeon).", "HSE06-D3(BJ) single point, with a search for lower electronic states (192 atoms): 19 s on one H100.", "ωB97M-V single point, with a search for lower electronic states (192 atoms): 41 s on one H100.", "rev-vdW-DF2 single points on 2 structures in the DFT code, with a search for lower electronic states (197 atoms): 131 s on 16 vCPUs (AMD EPYC).", "RPBE single points on 2 structures in the DFT code, with a search for lower electronic states (197 atoms): 105 s on 16 vCPUs (AMD EPYC).", "HSE06-D3(BJ) single points on 2 structures in the DFT code, with a search for lower electronic states (197 atoms): 44 s on one H100.", "ωB97M-V single points on 2 structures in the DFT code, with a search for lower electronic states (197 atoms): 93 s on one H100.", "r²SCAN+rVV10 force constants by finite differences in the DFT code, 3 runs (192 to 197 atoms): 1,261 to 1,748 s each on 16 vCPUs (AMD EPYC, Intel Xeon).", "r²SCAN+rVV10 force constants by finite differences in the DFT code, 2 runs (5 atoms): 84 to 97 s each on 8 vCPUs (AMD EPYC).", "HSE06-D3(BJ) single point, with a search for lower electronic states, 3 runs (192 atoms): 16 to 23 s each on one H200.", "ωB97M-V single point, with a search for lower electronic states, 3 runs (192 atoms): 45 s each on one H200.", "r²SCAN+rVV10 relaxation of a molecule in the DFT code, with the learned potential OrbMol-v2 choosing the steps, 2 runs (5 atoms): 15 to 17 s each on 16 vCPUs (AMD EPYC).", "HSE06-D3(BJ) single point of a molecule in the DFT code, with a search for lower electronic states (5 atoms): 10 s on one H100.", "ωB97M-V single point of a molecule in the DFT code, with a search for lower electronic states, 2 runs (5 atoms): 13 to 16 s each on one H200.", "HSE06-D3(BJ) single point of a molecule in the DFT code, with a search for lower electronic states (5 atoms): 14 s on one H200."]}